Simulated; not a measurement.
{"property": "core-level binding energies and their shifts (XPS)", "surface": "bare InP(110)", "species": "H2O2 (hydrogen peroxide), after a reaction on the surface. It is split into O (bonded to the surface's P) and H2O (bonded to the surface's In). Within the adsorbate 1 O–O and 1 O–H bonds opened and 1 O–H bond formed.", "structure_from": "r²SCAN+rVV10 in our DFT code relaxed it, after a search with a learned potential. That search was for the whole adsorbate and met this product on the way, so other products may lie lower, and the barrier to it wasn't calculated. In that functional it lies at -4.28 eV from the clean slab and the free adsorbate.", "series": ["Core levels of the products of the adsorption of oxidants on bare InP(110), changing the oxidant", "Core levels of the products of the adsorption of H2O2 on the bare (110) faces of zinc-blende semiconductors, changing the compound"], "slab": "The slab was cut from the bulk crystal, with 5 atomic layers and a bare, relaxed back. The lowest 2 are held. Here its cell has 30 In, 30 P, 2 O and 2 H in all, on 1.47 nm², which makes 0.68 of the added species per nm².", "definition": "A binding energy is the energy that takes one electron out of that atom's core shell, with the other electrons relaxed and the nuclei held, as in the main line of an X-ray photoelectron spectrum (XPS). It counts from the clean face's vacuum level, with the substrate's own lines held where they are on the clean face, as spectra are aligned in practice. A measured spectrum counts from the sample's Fermi level, and so lies several eV lower, so it's the distances between the lines here, the substrate's included, that compare with one. A shift is this line less the other, so that a positive one is a higher binding energy. Its initial-state part is the change in the depth of the shell's Kohn–Sham level without a hole, and its final-state part is the rest, which is negative where the hole is better screened. Satellites, multiplets and vibrations are left out.", "method": "Plane-wave PAW DFT in VASP 6.6.1, in r²SCAN, HSE06 and PBEsol, all on that one structure, with a cutoff of 450 eV, real-space projectors, Gaussian smearing of 0.05 eV, a shifted 2×2 mesh, and the Coulomb kernel cut off across the vacuum. The PAW files are In_d, P_GW, O and H. Each energy is the difference of two self-consistent total energies, with and without the hole (ΔSCF). The hole is spherical and has no spin, and the rest of the core is frozen. The runs have no spin. The electron leaves the slab. Our own classical correction turns the thin slab, with a hole in every cell, into a thick solid with one hole. It treats the hole as a charge in a layered dielectric (after Komsa and Pasquarello, Phys. Rev. Lett. 110, 095505, 2013), whose permittivity is the slab's own answer to a field in r²SCAN. With a hole the bands' fillings are held, with few or no empty bands, so VASP's warnings of too few bands and of their order are expected. The energy is minimised until a step gains under 3 meV, or for at most 16 steps (twice, if those still gain over 30), in PBEsol from the ground state's orbitals, and then in each other functional from the last one's. That aims at the state which grows out of the ground state, though where the hole pulls an empty level down, electrons can drift into it. HSE06 took one point of that mesh, plus r²SCAN's change from there to the whole mesh. Charges are Bader's, from critic2, and count the hole's own. They're only a rough guide to a shift, since a hole makes its atom's basin swell, and the border between two atoms of one element moves easily. So a species' gain of Bader electrons overstates what the hole draws from the slab, most of all where its atom is bonded to the surface. A bond here is a distance within about 0.4 Å of the sum of two covalent radii.", "scale": "The calculation gives only differences, so each functional is made to match one measured line of each element, which no shift depends on: O 1s at 539.9 eV in H2O gas (as given by Ozaki et al., 2016); In 3d5/2 at 443.9 eV from the Fermi level in indium (as given by the X-Ray Data Booklet), with HSE06 made to match r²SCAN on InMe3 gas instead; P 2p3/2 at 137.04 eV in PH3 gas (our estimate from the 136.87 eV of Perry et al., 1974, on a later calibration). ", "known_errors": "Our lab check was on bare and ended faces of Si, Ge, diamond and SiC, small organic molecules on Si and Ge, and bare III–V faces. r²SCAN missed 31 measured shifts between two lines of one element in one sample by 0.12 eV on average, or 25% of their mean size (HSE06 by 0.12 eV and PBEsol by 0.14 eV), and by 0.6 at most, and had the right sign in 24 of the 25 of 0.2 eV or more. It missed 6 distances between lines of unlike elements by 0.17 eV on average, or 0.06% (HSE06 by 0.16 eV and PBEsol by 0.24 eV), and by 0.3 at most. In a change of those from one species or surface to another it missed by 0.23 eV, or 25% of the changes' mean size. That met our own marks. It had no case like this one, with such a species on this sort of substrate, so these values' errors may be larger. The scale of In is set in a metallic crystal, and carries over to other materials less well. On such scales r²SCAN's binding energies of gases were off from measurements by -0.1 to +0.1 eV for Sn, -1.2 to -0.3 eV for Ti, -1.1 to -0.3 eV for Cr, +0.3 to +0.4 eV for Fe and +0.2 to +0.9 eV for Co (at most 0.3%), and no other element was tested. A distance between such a line and another element's has that error too, and shifts between like compounds should be surer. On the molecules by which we chose the PAW files, r²SCAN's shifts differed on average from those of all-electron PySCF, whose whole core relaxes, by 0.03 eV for O (2%; 8 molecules; 0.05 eV in the final-state part alone), 0.04 eV for In (2%; 3 molecules; 0.08 eV in the final-state part alone) and 0.25 eV for P (7%; 6 molecules; 0.10 eV in the final-state part alone). In tests on a few insulators and semiconductors, a line moved by 0.03 eV on average and 0.16 at most with the holes twice as far apart, at the same coverage (21 holes, in PBEsol); by 0.03 eV on average and 0.10 at most with a thicker slab (9 holes, in PBEsol); by 0.01 eV on average and 0.08 at most with a finer k-mesh (15 holes, in PBEsol); by 0.03 eV on average and 0.13 at most with a cutoff of 600 eV and exact projectors (9 holes, in r²SCAN). Between our thin slabs of one compound, the distance of the substrate's own lines from each other varies by up to about 0.4 eV (0.7 in SrTiO₃). No shift of a surface species from a free molecule was checked against measurements, and such a one also has the error of the face's vacuum level. The lines are for this coverage, and include the field of the species in the other cells. In three PBEsol tests outside metals, a quarter of the coverage moved a line by 0.14 to 0.37 eV, or 14 to 27% of the species' change to the vacuum level. A line also depends on its structure: bonds 0.02 Å shorter moved one molecule's Hf 4f by 0.22 eV.", "substrate": {"about": "Its own lines are of a hole on one atom near the clean slab's middle, which is only 4 Å under its outermost atoms, moved by their initial-state shifts to the mean of that element's atoms there.", "binding_energy_eV": {"In 3d5/2": {"r²SCAN": 449.21, "HSE06": 449.18, "PBEsol": 449.12}, "P 2p3/2": {"r²SCAN": 133.32, "HSE06": 133.34, "PBEsol": 133.51}}, "electronic_permittivity_in_the_slab's_middle_in_r²SCAN": 10.1, "change_of_the_vacuum_level_from_the_clean_face's_in_r²SCAN_eV": 0.12}, "lines": [{"line": "O 1s", "atom": "O1", "which_is": "O, bonded to P of the surface", "atoms_like_it_with_itself": 1, "bond_lengths_ang": {"surface P": [1.54]}, "hydrogen_bonds": ["accepted from O, 1.55 Å from the H"], "height_over_the_clean_face's_outermost_heavy_atom_ang": 0.9, "binding_energy_eV": {"r²SCAN": 534.7, "HSE06": 534.52, "PBEsol": 534.83}, "shifts": [{"from": "free H2O2's O bonded to H and O", "eV": {"r²SCAN": -6.17, "HSE06": -6.37, "PBEsol": -6.14}, "initial-state_part_in_r²SCAN_eV": -2.17, "final-state_part_in_r²SCAN_eV": -4.0}], "in_r²SCAN": {"bader_charge_without_and_with_the_hole_e": [-1.43, -0.85], "species'_gain_of_bader_electrons_with_the_hole": 0.4, "correction_for_the_hole's_images_already_included_eV": 2.02}}, {"line": "O 1s", "atom": "O2", "which_is": "O in H2O, bonded to 2 H, and to In of the surface", "atoms_like_it_with_itself": 1, "bond_lengths_ang": {"H": [0.97, 1.02], "surface In": [2.25]}, "hydrogen_bonds": ["donated to O, 1.55 Å from the H"], "height_over_the_clean_face's_outermost_heavy_atom_ang": 1.1, "binding_energy_eV": {"r²SCAN": 537.6, "HSE06": 537.52, "PBEsol": 537.51}, "shifts": [{"from": "free H2O2's O bonded to H and O", "eV": {"r²SCAN": -3.28, "HSE06": -3.37, "PBEsol": -3.46}, "initial-state_part_in_r²SCAN_eV": -0.6, "final-state_part_in_r²SCAN_eV": -2.68}], "in_r²SCAN": {"bader_charge_without_and_with_the_hole_e": [-1.28, -0.84], "species'_gain_of_bader_electrons_with_the_hole": 0.31, "correction_for_the_hole's_images_already_included_eV": 2.12}}, {"line": "In 3d5/2", "atom": "In3", "which_is": "surface In bonded to 3 P, and to O of the species", "atoms_like_it_with_itself": 1, "bond_lengths_ang": {"P": [2.53, 2.55, 2.55], "species O": [2.25]}, "height_over_the_clean_face's_outermost_heavy_atom_ang": -0.4, "binding_energy_eV": {"r²SCAN": 449.2, "HSE06": 449.16, "PBEsol": 449.11}, "shifts": [{"from": "the substrate's own line", "eV": {"r²SCAN": -0.02, "HSE06": -0.02, "PBEsol": -0.01}, "initial-state_part_in_r²SCAN_eV": -0.31, "final-state_part_in_r²SCAN_eV": 0.29}], "in_r²SCAN": {"bader_charge_without_and_with_the_hole_e": [1.05, 1.22], "correction_for_the_hole's_images_already_included_eV": 1.94}}, {"line": "P 2p3/2", "atom": "P4", "which_is": "surface P bonded to 3 In, and to O of the species", "atoms_like_it_with_itself": 1, "bond_lengths_ang": {"In": [2.55, 2.57, 2.6], "species O": [1.54]}, "height_over_the_clean_face's_outermost_heavy_atom_ang": -0.2, "binding_energy_eV": {"r²SCAN": 134.8, "HSE06": 134.8, "PBEsol": 134.87}, "shifts": [{"from": "the substrate's own line", "eV": {"r²SCAN": 1.48, "HSE06": 1.46, "PBEsol": 1.36}, "initial-state_part_in_r²SCAN_eV": 1.1, "final-state_part_in_r²SCAN_eV": 0.38}], "in_r²SCAN": {"bader_charge_without_and_with_the_hole_e": [0.49, 0.29], "correction_for_the_hole's_images_already_included_eV": 1.94}}], "agreement_of_the_functionals": {"shifts_whose_sign_they_agree_on": 3, "shifts_whose_sign_they_disagree_on": 0, "other_shifts_within_0.1_eV_of_zero_in_one_or_more": 1, "their_mean_span": "0.13 eV, or 5% of the shifts' mean size"}, "clean_face's_top_atoms'_binding_energies_in_r²SCAN_eV": ["P bonded to 3 In, 0.0 Å deep: 133.15", "In bonded to 3 P, 0.7 Å deep: 449.51"], "structure": {"about": "In Å, with z along the outward normal. The atoms with lines are numbered, and the rest of the species and the slab's nearest atoms follow.", "cell_ang": [[12.486, 0.0, 0.0], [0.0, 11.772, 0.0], [0.0, 0.0, 20.0]], "atoms": ["O1 0.00 0.00 0.00", "O2 1.87 1.74 0.20", "In3 1.94 3.37 -1.34", "P4 -0.06 -1.08 -1.10", "H 1.11 1.07 0.12", "H 2.68 1.20 0.22", "P -0.10 4.81 -0.89", "P 1.97 1.73 -3.29", "In 2.11 -2.35 -1.53", "P 4.02 4.77 -0.90", "In -2.29 -2.29 -1.50", "In -0.09 0.25 -3.34", "P 4.09 -0.98 -0.92"]}, "run_times": ["the ground state of a slab in VASP, in PBEsol and then r²SCAN, with its answer to a field (64 atoms): 977 s on 16 vCPUs (AMD EPYC).", "the ground state of a slab in VASP, in PBEsol and then r²SCAN and then HSE06 (64 atoms): 1,663 s on 16 vCPUs (AMD EPYC).", "a core hole of a slab in VASP, in PBEsol and then r²SCAN, 4 runs (64 atoms): 316 to 618 s each on 16 vCPUs (AMD EPYC).", "a core hole of a slab in VASP, in PBEsol and then r²SCAN and then HSE06, 4 runs (64 atoms): 633 to 1,482 s each on 16 vCPUs (AMD EPYC, Intel Xeon)."]}